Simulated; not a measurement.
{"formula": "LaIrO5", "space_group": "P-1", "property": "electric field gradients and quadrupole couplings", "method": {"name": "r²SCAN", "program": "dft", "known_error": "These runs use the DFT code's usual PAW data, as the ground state did."}, "notes": ["The gradients are for atoms at rest. Vzz is the tensor's principal value of largest size. A coupling is the size of eQVzz/h, for the isotope's tabulated quadrupole moment Q (Stone, IAEA, INDC(NDS)-0833, 2021). A site's number counts its element's sites in the structure's order.", "Spin–orbit coupling is left out, which can move the gradients at and beside Ir. In our tests it moved some heavy elements' by next to nothing, and Bi's in Bi₂Se₃ by over half.", "At La, O1, O2, O3, O4 and O5, a coarser mesh of k-points may change the gradient by up to a quarter, or by 0.04 × 10²¹ V/m² where it is small.", "The gradients are those of the magnetic state, whose order, uneven filling of the orbitals or slight distortion can give a site a gradient or an asymmetry that the structure's symmetry forbids. Where it makes a site's atoms differ, the largest is given. An NQR line leaves out the hyperfine field of that order, which would split it.", "The gradient at Ir depends on how its open d shell is filled, which spin–orbit coupling, left out here, can change. In our tests on four salts of Fe with nearly degenerate d orbitals, the splittings were mostly 1.6 to 3 times too large.", "The remaining notes are on the crystal's structure and ground state.", "Without a U, r²SCAN can turn an insulating oxide or halide with moments into a metal.", "r²SCAN can give a metal moments that are too large, or that the real one lacks, and can choose the wrong order."], "caution": "Some of these results are doubtful; see the notes after them.", "values": {"sites": {"La": {"Vzz_1e21_V_per_m2": 5.85, "asymmetry": 0.03, "isotope": "139La", "quadrupole_coupling_size_MHz": 29.1, "highest_NQR_line_MHz": 6.24}, "Ir1": {"Vzz_1e21_V_per_m2": -28.1, "asymmetry": 0.61, "Vzz_axis": "towards a neighbouring O", "isotope": "191Ir", "quadrupole_coupling_size_MHz": 555, "highest_NQR_line_MHz": 294}, "Ir2": {"Vzz_1e21_V_per_m2": -33.4, "asymmetry": 0.35, "Vzz_axis": "towards a neighbouring O", "isotope": "191Ir", "quadrupole_coupling_size_MHz": 658, "highest_NQR_line_MHz": 336}, "O1": {"Vzz_1e21_V_per_m2": 13.5, "asymmetry": 0.49, "isotope": "17O", "quadrupole_coupling_size_MHz": 8.37, "highest_NQR_line_MHz": 2.41}, "O2": {"Vzz_1e21_V_per_m2": -3.64, "asymmetry": 0.58, "isotope": "17O", "quadrupole_coupling_size_MHz": 2.25, "highest_NQR_line_MHz": 0.639}, "O3": {"Vzz_1e21_V_per_m2": -2.86, "asymmetry": 0.1, "isotope": "17O", "quadrupole_coupling_size_MHz": 1.77, "highest_NQR_line_MHz": 0.53}, "O4": {"Vzz_1e21_V_per_m2": 5.58, "asymmetry": 0.81, "isotope": "17O", "quadrupole_coupling_size_MHz": 3.45, "highest_NQR_line_MHz": 0.942}, "O5": {"Vzz_1e21_V_per_m2": 6.32, "asymmetry": 0.71, "isotope": "17O", "quadrupole_coupling_size_MHz": 3.91, "highest_NQR_line_MHz": 1.09}}}, "structure": {"cell": {"a": 5.615, "b": 5.684, "c": 7.522, "alpha": 69.73, "beta": 70.06, "gamma": 71.66}, "sites": [["La", "2i", 0.4409, 0.5568, 0.2487], ["Ir", "1a", 0, 0, 0], ["Ir", "1b", 0, 0, 0.5], ["O", "2i", 0.0112, 0.8665, 0.2823], ["O", "2i", 0.2059, 0.2188, 0.336], ["O", "2i", 0.2488, 0.1767, 0.9385], ["O", "2i", 0.2614, 0.7058, 0.9625], ["O", "2i", 0.2987, 0.7325, 0.5323]], "relaxed_in": "r²SCAN", "starting_structure": "a calculated one from the Alexandria database"}, "ground_state": {"method": "r²SCAN", "program": "dft", "energy_above_hull_meV_per_atom": 147, "magnetic_order": "antiferromagnetic", "kind_of_order_is_decided_in_this_method": false}, "notes_on_the_results": {"notes": ["By Löwdin's projections in the DFT code, Ir1's d orbitals hold 6.46 electrons, and dxy + dx²−y² − (dxz + dyz)/2 − dz² is +0.18, with z along the axis of Vzz; Ir2's d orbitals hold 6.46 electrons, and dxy + dx²−y² − (dxz + dyz)/2 − dz² is +0.18, with z along the axis of Vzz. These counts move charge from anions to cations, so they compare only between sites with like neighbours, and to about 0.03 electron. A positive imbalance makes Vzz more positive, but uneven p orbitals, which aren't counted, often outweigh it.", "The gradient at Ir1 and Ir2 is less sure than the known error says.", "Where the asymmetry is near 1, Vzz's sign and axis say little.", "The remaining notes are on the crystal's structure and ground state.", "The crystal's relaxation began in space group C2/c with 14 atoms in the primitive cell, and didn't keep that symmetry.", "The magnetic order is undecided, since the lowest states are too close to rank with confidence.", "Against the structure on which the magnetic orders were first compared, the lowest one's relaxation strains the crystal by up to 2.5% and shifts atoms by up to 0.52 Å.", "The ground state leaves out spin–orbit coupling, which is strong on Ir, and can change or remove the moments, and with them the order and any gap.", "A further run with spin–orbit coupling ended with markedly other moments than the ground state's, which may or may not be the coupling's doing."]}, "run_times": {"this_property": ["r²SCAN single point with electric field gradients (28 atoms, 280 k-points, spin-polarised): 78 s on 16 vCPUs (Intel Xeon).", "r²SCAN single point with electric field gradients on a coarser k-mesh as a check (28 atoms, 140 k-points, spin-polarised): 1.9 min on 16 vCPUs (Intel Xeon).", "r²SCAN single point (28 atoms, 240 k-points, spin-polarised): 4.2 min on 16 vCPUs (AMD EPYC).", "Together these used 2.0 vCPU-hours."]}}